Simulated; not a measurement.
{"material": "amorphous In₇₀Zn₁₆Si₁₄ oxide", "family": "amorphous oxide semiconductors", "design": {"base": "In", "second": "Zn", "second_percent": 16, "third": "Si", "third_percent": 14, "fourth": null, "fourth_percent": 0}, "nominal_atomic_percent": {"In": 28.11, "O": 59.84, "Si": 5.62, "Zn": 6.43}, "method": "The learned potential PET-MAD-S 1.6 cooled 6 melts of about 100 atoms (starting temperature 3000 to 3600 K) at 66 to 220 K/ps, with its pressure corrected to DFT's, to 45% of their starting temperature, and then to 300 K in a few ps. r²SCAN+rVV10 then relaxed each glass's atoms and volume at 0 K. Springs kept the hot anions from pairing. So fast a quench leaves more disorder than a real glass has, and the composition may really crystallise or unmix. VASP then calculated the cells in r²SCAN+rVV10 at one k-point, without spin. A cell counts as relaxed if no force is over 0.15 eV/Å. A learned potential proposes how the ions follow a strain or a field, and directions in which it slides are pinned. That can leave one cell's modulus a fifth too high. The moduli are Voigt's averages, an upper bound. Neighbours are counted within 1.32 times the cation's usual distance to its three nearest anions, and their means are over the cations. The mean bond length averages each kind of bond's median. The formation energy is from the elements' crystals and molecules, whose runs had their own cutoff and k-meshes, with no correction. The electrons' responses are plain r²SCAN's. ε∞ is from our DFT code, by perturbation theory on a 3×3×3 mesh, with the cells as VASP had relaxed them. The ions' part of κ is VASP's, with Born charges from a finite field at one k-point. The spectrum is VASP's, of independent electrons on a 3×3×3 mesh, with the empty bands raised by HSE06's shift. Tauc's line is fitted where α is 30,000 to 200,000 per cm, and no gap is given where it ends well below the cells' lowest transitions. The index is at 633 nm, from our DFT code's ε∞, with that spectrum's dispersion.", "check_against_measurements": {"summary": "Against measurements on dense films and bulk glasses of oxides and oxynitrides, this method's mean error, and its root-mean-square error in a change, were: density 1% low and 5% (45 cases); Young's modulus 18% low and 21% (29 cases); index 1% high and 3% (34 cases); dielectric constant κ 3% low and 37% (76 cases); Tauc gap 13% low and 23% (31 cases, and 1 with no value). Over amorphous materials of all sorts, they were 1% high and 2% for 50 bond lengths, and 1% high and 13% for 53 coordination numbers. No formation energy or thermal conductivity was compared. Those cases had ε∞ from VASP's finite field at one k-point, so the index and κ with our DFT code's ε∞ haven't been compared with measurements.", "properties": {"density": {"bar": "met", "least_change_taken_as_resolved": "12%"}, "Young's modulus": {"bar": "missed, with an error in a change of 21% (23% among films), against a bar of 11% and 64% for predicting no change", "least_change_taken_as_resolved": "26%"}, "refractive index": {"bar": "missed, with an error in a change of 4.1% among films, against a bar of 3.5% and 19% for predicting no change", "least_change_taken_as_resolved": "7%"}, "dielectric constant κ": {"bar": "missed, with an error in a change of 37% (45% among films), against a bar of 15% and 90% for predicting no change", "least_change_taken_as_resolved": "57%"}, "mean bond length": {"bar": "missed, with an error in a change of 2.7% among films, against a bar of 2% and 22% for predicting no change", "least_change_taken_as_resolved": "4%"}, "mean coordination number": {"bar": "missed, with an error in a change of 13% (15% among films), against a bar of 10% and 69% for predicting no change", "least_change_taken_as_resolved": "17%"}}}, "density_g_per_cm3": {"mean": 6.106, "standard_error": 0.051, "cells": 6}, "youngs_modulus_gpa": {"mean": 102.404, "standard_error": 3.945, "cells": 6}, "refractive_index": {"mean": 2.064, "standard_error": 0.011, "cells": 4}, "static_dielectric_constant": {"mean": 14.136, "standard_error": 0.346, "cells": 4}, "mean_coordination": {"mean": 5.225, "standard_error": 0.052, "cells": 6}, "mean_bond_length_angstrom": {"mean": 2.079, "standard_error": 0.005, "cells": 6}, "formation_energy_ev_per_atom": {"mean": -1.95, "standard_error": 0.006, "cells": 6}, "reuss_lower_bound_on_youngs_modulus_gpa": 91.362, "neighbours": {"In": {"O": {"number": 5.667, "median_distance_angstrom": 2.157}}, "O": {"In": {"number": 2.659, "median_distance_angstrom": 2.157}, "Si": {"number": 0.383, "median_distance_angstrom": 1.637}, "Zn": {"number": 0.461, "median_distance_angstrom": 1.999}}, "Si": {"O": {"number": 4.029, "median_distance_angstrom": 1.637}}, "Zn": {"O": {"number": 4.342, "median_distance_angstrom": 1.999}}}, "notes_on_the_results": {"remarks": ["1 of the 6 melts showed Bragg peaks at first, and ended amorphous only when cooled again, faster.", "HSE06's highest filled and lowest empty levels at Γ, which may be a defect's, lie 2.57, 2.45, 2.35, 2.50 eV apart in the cells. It puts the six levels on each side of the gap 1.14 eV further apart, on average, than r²SCAN does.", "No Tauc gap is given, since the fitted line ends below the cells' lowest transitions.", "The cells' own indices are 2.039, 2.085, 2.052, 2.079, and those cells' mean density is 6.097 g/cm³."]}, "run_times": ["r²SCAN response to a field in our DFT code, 4 runs (99 to 100 atoms): 26 to 32 s each on one H100."]}